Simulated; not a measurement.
{"formula": "La4O", "space_group": "Pm-3m", "property": "orbital make-up of the electronic states", "method": {"name": "r²SCAN+rVV10, with Löwdin's projections of the states", "program": "our DFT code", "known_error": "In our tests on 61 crystals, our DFT code and VASP agreed within 0.05 eV on a centre and 1 point on a share nine times in ten, but another choice of orbitals often changes a share by 10 to 60% of itself, and typically moves a centre by 0.1 eV, or by 0.3 for an early metal's d and 0.7 for a metal's p."}, "notes": ["Our DFT code projects the states on free atoms' orbitals, made orthogonal by Löwdin's method, and our own script averages over energy, so counts and shares are approximate.", "A shell's centre is the mean energy of the middle 80% of its filled states, over all its element's atoms, and its marks are the means around their 10% and 90% points. Its count includes its share of the bonds, so a formally empty shell has one too.", "What a shell has below the lowest energy that is counted, as in the 2s bands of N, O and F, is left out, so its count can be short.", "Energies are from the Fermi level, and states are counted down to −12 eV. A shell may have gaps between its marks, so its centre is a mean and needn't be a level. Weight in a distant band can pull a mark far out, and the centre too.", "Densities of states are of both spins, and are converged to about 5%, except beside narrow peaks and in dips. Those at the Fermi level are averaged over about 0.1 eV, so beside a steep edge they take in its tail.", "The rest of the states lies in shells that aren't named, such as most elements' outer s, or in no orbital, as between the atoms. Most metals' empty p shells aren't projected on, so their neighbours' counts and shares take in part of that weight.", "The d shell of La is wide enough to take in part of the neighbours' states, so its weight in the filled states and at the Fermi level can be too high.", "The f shell of La is empty in the free atom, so its count is mixed in from other states, and its weight in the filled states and at the Fermi level depends much on the projection."], "caution": "The crystal's structure or ground state is in some doubt; see the notes after the results.", "values": {"filled_shells": {"La 5d": {"electrons_per_atom": 2.1, "centre_eV": -1.0, "lower_mark_eV": -3.4, "upper_mark_eV": -0.2}, "La 4f": {"electrons_per_atom": 0.1, "centre_eV": -1.36, "lower_mark_eV": -4.6, "upper_mark_eV": -0.1}, "O 2p": {"electrons_per_atom": 4.7, "centre_eV": -4.7, "lower_mark_eV": -5.4, "upper_mark_eV": -4.0}}, "states_at_the_fermi_level_per_eV_per_atom": 1.07, "mean_states_per_eV_per_atom_in_ranges_from_the_fermi_level": {"−1.5 to 0 eV": 1.1, "−0.3 to 0 eV": 0.91, "0 to 0.3 eV": 1.2, "0 to 1.5 eV": 1.14}, "shares_at_the_fermi_level_percent": {"La 5d": 81, "La 4f": 10, "O 2p": 1, "the rest": 8}, "states_at_the_fermi_level_per_eV_per_atom_of_its_element": {"La 5d": 1.09, "La 4f": 0.13, "O 2p": 0.054}}, "structure": {"cell": {"a": 5.167}, "sites": [["La", "1a", 0, 0, 0], ["La", "3c", 0, 0.5, 0.5], ["O", "1b", 0.5, 0.5, 0.5]], "relaxed_in": "r²SCAN+rVV10", "starting_structure": "a calculated one from the Alexandria database"}, "ground_state": {"method": "r²SCAN+rVV10", "program": "our DFT code", "energy_above_hull_meV_per_atom": 18, "magnetic_order": "ferromagnetic", "kind_of_order_is_decided_in_this_method": false}, "notes_on_the_results": {"notes": ["Within 1.5 eV of the Fermi level the density of states, per eV and atom and averaged over about 0.1 eV, is highest (1.68) at the upper end of that range. Within 1.5 eV of the Fermi level it is lowest (0.77) at +0.65 eV.", "The remaining notes are on the crystal's structure and ground state.", "DFT often gives a metal weak moments that the real one lacks, so this one's may not be real."]}, "run_times": {"this_property": ["Our DFT code, r²SCAN+rVV10 single point with density of states, 3 runs (5 atoms, 13×13×13 k-mesh for the density of states, spin-polarised): from 15 s (7×7×7 k-mesh) to 17 s (11×11×11 k-mesh) on 16 vCPUs (AMD EPYC), summing to 48 s."]}}